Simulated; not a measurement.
{"formula": "CaPt2Sn", "space_group": "P6_3/mmc", "property": "electric field gradients and quadrupole couplings", "method": {"name": "r²SCAN", "program": "dft", "known_error": "These runs use's own PAW data, which differ from the ground state's."}, "notes": ["The gradients are for atoms at rest. Vzz is the tensor's principal value of largest size. A coupling is the size of eQVzz/h, for the isotope's tabulated quadrupole moment Q (Stone, IAEA, INDC(NDS)-0833, 2021).", "Spin–orbit coupling is left out, which can move the gradients at and beside Pt and Sn. In our tests it moved some heavy elements' by next to nothing, and Bi's in Bi₂Se₃ by over half.", "We haven't compared a gradient at Pt with measurement, so the known error doesn't cover it."], "caution": "Some of these results are doubtful; see the notes after them.", "structure": {"cell": {"a": 4.53, "c": 9.154}, "sites": [["Ca", "2c", "1/3", "2/3", 0.25], ["Pt", "4f", "1/3", "2/3", 0.5845], ["Sn", "2a", 0, 0, 0]], "relaxed_in": "r²SCAN", "starting_structure": "a calculated one from the Alexandria database"}, "values": {"sites": {"Ca": {"Vzz_1e21_V_per_m2": -1.4, "asymmetry": 0.0, "isotope": "43Ca", "quadrupole_coupling_size_MHz": 1.38, "highest_NQR_line_MHz": 0.295}, "Pt": {"Vzz_1e21_V_per_m2": -6.34, "asymmetry": 0.0, "Vzz_axis": "along c (towards a neighbouring Pt)"}, "Sn": {"Vzz_1e21_V_per_m2": 16.4, "asymmetry": 0.0}}}, "ground_state": {"method": "r²SCAN", "program": "dft", "energy_above_hull_meV_per_atom": 89, "magnetic_order": "none"}, "notes_on_the_results": {"notes": ["At Pt, a coarser mesh of k-points changes the gradient by 7%.", "By Löwdin's projections in the DFT code, Pt's d orbitals hold 9.15 electrons, and dxy + dx²−y² − (dxz + dyz)/2 − dz² is −0.12, with z along the axis of Vzz. These counts move charge from anions to cations, so they compare only between sites with like neighbours, and to about 0.03 electron. A positive imbalance makes Vzz more positive, but uneven p orbitals, which aren't counted, often outweigh it.", "The gradient at Pt is what is left of large parts that cancel.", "At Ca and Sn, a coarser mesh of k-points may change the gradient by up to a quarter, or by 0.04 × 10²¹ V/m² where it is small."]}, "run_times": {"this_property": ["r²SCAN single point with electric field gradients (8 atoms, 2,916 k-points): 35 s on 4 vCPUs (Intel Xeon).", "r²SCAN single point with electric field gradients on a coarser k-mesh as a check (8 atoms, 1,372 k-points): 48 s on 4 vCPUs (Intel Xeon).", "r²SCAN single point (8 atoms, 726 k-points): 25 s on 4 vCPUs (Intel Xeon).", "Together these used 7.2 vCPU-minutes."]}}